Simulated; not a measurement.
{"formula": "Ca2Pd3Ge", "space_group": "R-3m", "property": "orbital make-up of the electronic states", "method": {"name": "r²SCAN, with Löwdin's projections of the states", "program": "our DFT code", "known_error": "In our tests on 61 crystals, our DFT code and VASP agreed within 0.05 eV on a centre and 1 point on a share nine times in ten, but another choice of orbitals often changes a share by 10 to 60% of itself, and typically moves a centre by 0.1 eV, or by 0.3 for an early metal's d and 0.7 for a metal's p."}, "notes": ["Our DFT code projects the states on free atoms' orbitals, made orthogonal by Löwdin's method, and our own script averages over energy, so counts and shares are approximate.", "A shell's centre is the mean energy of the middle 80% of its filled states, over all its element's atoms, and its marks are the means around their 10% and 90% points. Its count includes its share of the bonds, so a formally empty shell has one too.", "Energies are from the Fermi level, and states are counted down to −12 eV, or −17 for Ge 4s and Ge 4p. A shell may have gaps between its marks, so its centre is a mean and needn't be a level. Weight in a distant band can pull a mark far out, and the centre too.", "Densities of states are of both spins, and are converged to about 5%, except beside narrow peaks and in dips. Those at the Fermi level are averaged over about 0.1 eV, so beside a steep edge they take in its tail.", "The rest of the states lies in shells that aren't named, such as most elements' outer s, or in no orbital, as between the atoms. Most metals' empty p shells aren't projected on, so their neighbours' counts and shares take in part of that weight.", "The empty d shell of Ca is projected on for the shares, and not for the counts.", "The d shell of Ca is wide enough to take in part of the neighbours' states, so its weight at the Fermi level can be too high."], "values": {"filled_shells": {"Pd 4d": {"electrons_per_atom": 9.5, "centre_eV": -3.37, "lower_mark_eV": -4.7, "upper_mark_eV": -2.0}, "Ge 4s": {"electrons_per_atom": 1.5, "centre_eV": -9.25, "lower_mark_eV": -10.1, "upper_mark_eV": -3.8}, "Ge 4p": {"electrons_per_atom": 3.4, "centre_eV": -3.32, "lower_mark_eV": -5.4, "upper_mark_eV": -0.7}}, "states_at_the_fermi_level_per_eV_per_atom": 0.27, "mean_states_per_eV_per_atom_in_ranges_from_the_fermi_level": {"−1.5 to 0 eV": 0.37, "−0.3 to 0 eV": 0.25, "0 to 0.3 eV": 0.41, "0 to 1.5 eV": 0.48}, "shares_at_the_fermi_level_percent": {"Pd 4d": 24, "Ca 3d": 22, "Ge 4p": 15, "Ge 4s": 5, "the rest": 35}, "states_at_the_fermi_level_per_eV_per_atom_of_its_element": {"Ca 3d": 0.18, "Pd 4d": 0.13, "Ge 4s": 0.074, "Ge 4p": 0.24}}, "structure": {"cell": {"a": 5.605, "c": 12.356}, "sites": [["Ca", "6c", 0, 0, 0.3717], ["Pd", "9d", 0.5, 0, 0.5], ["Ge", "3a", 0, 0, 0]], "relaxed_in": "r²SCAN", "starting_structure": "a calculated one from the Materials Project"}, "ground_state": {"method": "r²SCAN", "program": "our DFT code", "energy_above_hull_meV_per_atom": 0, "magnetic_order": "none"}, "notes_on_the_results": {"notes": ["Within 1.5 eV of the Fermi level the density of states, per eV and atom and averaged over about 0.1 eV, is highest (0.56) at +0.35 eV. Within 1.5 eV of the Fermi level it is lowest (0.24) at −0.10 eV."]}, "run_times": {"this_property": ["Our DFT code, r²SCAN single point with density of states, 2 runs (6 atoms, 8×8×8 k-mesh, 15×15×15 k-mesh for the density of states): 8 to 19 s each on 16 vCPUs (AMD EPYC).", "Of these, the runs added for the analysis of the shells used 5.1 vCPU-minutes.", "Of these, the runs added for the analysis of the Fermi level used 2.1 vCPU-minutes."]}}